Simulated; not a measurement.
{"formula": "BaMgZn2Br8", "space_group": "P-3", "property": "band gap", "method": {"name": "HSE06, without phonons or spin–orbit coupling, but for the values that name the coupling", "program": "dft"}, "notes": ["HSE06's band edges were sought on its k-mesh, at points where the ground state's bands lie at or near their edges, and where its own levels pointed to a narrower gap. So a place that symmetry doesn't fix is usually taken from those bands, and is only rough.", "The change that spin–orbit coupling makes to the gap is from HSE06 made self-consistent with it.", "Coordinates of k are in the reciprocal axes of the conventional cell."], "structure": {"cell": {"a": 6.546, "c": 9.207}, "sites": [["Ba", "1a", 0, 0, 0], ["Mg", "1b", 0, 0, 0.5], ["Zn", "2d", "1/3", "2/3", 0.2622], ["Br", "2d", "1/3", "2/3", 0.0017], ["Br", "6g", 0.0197, 0.3278, 0.6762]], "relaxed_in": "r²SCAN+rVV10", "starting_structure": "a calculated one from the Alexandria database"}, "values": {"band_gap_eV": 4.86, "gap_type": "indirect, but nearly direct", "valence_top_at": "near k = (0.33, 0.33, 0.43)", "conduction_bottom_at": "Γ", "least_direct_gap_eV": 4.88, "least_direct_gap_at": "Γ", "band_gap_with_spin_orbit_eV": 4.7, "gap_type_with_spin_orbit": "direct", "valence_top_with_spin_orbit_at": "Γ", "least_direct_gap_with_spin_orbit_eV": 4.7}, "ground_state": {"method": "r²SCAN+rVV10", "program": "dft", "energy_above_hull_meV_per_atom": 44, "band_gap_eV": 4.25, "magnetic_order": "none"}, "notes_on_the_results": {"on_the_method": {"known_error": "In our tests on ten ionic halides to which it gave 4 to 6 eV, HSE06 was 1.1 to 2.6 eV narrower than the measured band gap."}}, "run_times": {"this_property": ["HSE06 single point with band energies (12 atoms, 18 k-points, bands at 3 k-points): 21 s on 16 vCPUs (Intel Xeon).", "r²SCAN+SOC single point with band energies (12 atoms, 18 k-points, with a search for the band edges over many further k-points): 8 s on 16 vCPUs (AMD EPYC).", "HSE06+SOC single point with band energies (12 atoms, 18 k-points, bands at 1 k-point): 89 s on 16 vCPUs (Intel Xeon).", "r²SCAN single point, 2 runs (12 atoms): 6 s (24 k-points) and 10 s (150 k-points) on 4 vCPUs (Intel Xeon).", "r²SCAN single point with band energies, 3 runs (12 atoms, 24 k-points): from 7 s (bands at 10 k-points) to 15 s (bands at 39 k-points) on 4 vCPUs (Intel Xeon), summing to 30 s.", "Together these used 35 vCPU-minutes."]}}